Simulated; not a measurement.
{"formula": "BaAg2GeS4", "space_group": "I-42m", "property": "relaxed structure and formation energy", "method": {"name": "r²SCAN", "program": "dft", "known_error": "On compounds other than oxides and halides in our tests, it missed measured formation enthalpies by 0.06 eV per atom and volumes by 1.6% on average. Its competing phases and elements may have used one too. Put on one zero, their energies agreed within 0.13 meV per atom in nine of ten, but about one magnetic run in fifty ended in another state."}, "notes": ["A learned potential took the relaxation's first steps, and DFT finished it. No distortion of lower symmetry was looked for, except any that an order of spins or orbitals brings, so the crystal may be unstable against one.", "The hull is built from a list of measured and predicted phases of these elements, in the same method. Most of those were relaxed by a learned potential and then loosely by DFT, which in a few left the potential's cell as it was.", "In our tests the cohesive energies of 22 transition metals missed by 0.4 eV per atom on average, and a compound carries its elements' errors in proportion.", "Our list of phases has no other structure of this formula, so none was compared.", "r²SCAN puts Cu's and Ag's filled d levels too high, so such a compound's gap is typically 0.6 to 1.1 eV too narrow, and can close."], "structure": {"cell": {"a": 6.827, "c": 8.137}, "sites": [["Ag", "4d", 0, 0.5, 0.25], ["Ba", "2a", 0, 0, 0], ["Ge", "2b", 0, 0, 0.5], ["S", "8i", 0.189, 0.189, 0.3447]], "relaxed_in": "r²SCAN", "before_relaxation": {"source": "a measured one from the Crystallography Open Database", "space_group": "I-42m", "cell": {"a": 6.828, "c": 8.017}, "sites": [["Ag", "4d", 0, 0.5, 0.25], ["Ba", "2a", 0, 0, 0], ["Ge", "2b", 0, 0, 0.5], ["S", "8i", 0.1883, 0.1883, 0.344]]}}, "values": {"formation_energy_eV_per_atom": -0.931, "energy_above_hull_meV_per_atom": 0, "cohesive_energy_eV_per_atom": 3.87, "band_gap_eV": 1.05, "gap_is_direct": false, "least_direct_gap_eV": 1.5, "density_g_per_cm3": 4.85, "volume_Å3_per_atom": 23.7, "magnetic_order": "none", "dimensions_of_bonding": 3, "is_polar": false, "nearest_neighbours_Å": {"Ge–S": 2.22, "Ag–S": 2.6, "Ba–S": 3.26}, "neighbours": {"Ag": "4 S at 2.60 Å [AgS₄, with angles of 95 and 146°]", "Ba": "8 S (4 at 3.26 and 4 at 3.35 Å) [BaS₈ triangular dodecahedron]", "Ge": "4 S at 2.22 Å [GeS₄ tetrahedron]", "S": "1 Ge at 2.22 Å, 2 Ag at 2.60 Å and 2 Ba at 3.26 and 3.35 Å"}, "shortest_distances_of_other_pairs_Å": {"Ag–Ba": 3.97, "Ag–Ge": 3.97}, "lowest_mixture_of_other_formulas": [{"formula": "Ag8GeS6", "space_group": "Pna2_1", "share_of_atoms": 0.469, "formation_energy_eV_per_atom": -0.225, "structure_is_from": "the Materials Project"}, {"formula": "BaGeS3", "space_group": "P2_1/c", "share_of_atoms": 0.312, "formation_energy_eV_per_atom": -1.338, "structure_is_from": "the Materials Project"}, {"formula": "Ba2GeS4", "space_group": "P2_1/m", "share_of_atoms": 0.219, "formation_energy_eV_per_atom": -1.717, "structure_is_by_analogy": true}], "energy_above_that_mixture_meV_per_atom": -33}, "measured": ["Measured at an unlisted temperature: a = 6.828 Å and c = 8.017 Å (Zeitschrift für Naturforschung B 34, 544, 1979; COD 7209358). The relaxed volume is 1.5% larger. In the measured cell, the relaxed fractional coordinates put every atom within 0.01 Å of its measured place.", "The measured optical gap is 2.02 eV, at room temperature, by diffuse reflectance, on a polycrystalline sample, taken here to be of the form with space group I-42m (Chen et al., Dalton Transactions, 2018).", "Measured: band gap 2.12 eV (tetragonal).", "Measured: band gap 2.02 eV (powder, UV-Vis-NIR diffuse reflectance).", "Measured: density 4.93 g/cm³ (tetragonal, calculated from X-ray cell).", "Measured: density 4.898 g/cm³ (tetragonal, calculated from X-ray cell).", "Measured: volume 23.36 Å³/atom (diffraction)."], "notes_on_the_results": {"notes": ["Through its 4 S, Ag shares edges with 4 Ba, and corners with 4 Ag (Ag–S–Ag 136°) and 4 Ge. Through its 8 S, Ba shares edges with 8 Ag and 2 Ge, and corners with 8 Ba and 4 Ge. Through its 4 S, Ge shares edges with 2 Ba, and corners with 8 Ag and 4 Ba.", "The formation energy is relative to fcc Ag, bcc Ba, diamond Ge and orthorhombic S₈.", "The Ba₂GeS₄ in the mixture lies 19 meV per atom below a measured form, which is in space group Pnma (COD 1538526).", "The relaxed crystal is itself among the listed phases, one from the Materials Project, and the Materials Project or the COD lists a sample in its space group.", "No moments survive from a start with parallel spins.", "The band gap is indirect, from the zone-boundary point k = (0, 0, 1) to Γ. The least direct gap lies at the zone-boundary point k = (0, 0, 1). Here k is in the reciprocal axes of the conventional cell."]}, "run_times": {"relaxation_and_ground_state": ["r²SCAN single point, 2 runs (8 atoms): 11 s (192 k-points) and 12 s (75 k-points, spin-polarised) on 4 vCPUs (AMD EPYC).", "r²SCAN relaxation (8 atoms, 75 k-points, 4 steps): 13 s on 4 vCPUs (AMD EPYC).", "r²SCAN single point with band energies, 2 runs (8 atoms, 75 k-points): 11 s (bands at 13 k-points) and 20 s (bands at 59 k-points) on 4 vCPUs (AMD EPYC).", "Together these used 4.5 vCPU-minutes."]}}